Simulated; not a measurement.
{"formula": "P4O10", "space_group": "I-43m", "property": "the cohesive energy, and the share of it that comes from correlation", "method": {"name": "AFQMC on cohesion, starting from the crystal as relaxed in r²SCAN", "program": "Our DFT code; VASP 6.6.1", "as_run": ["Our DFT code calculated the energy by auxiliary-field quantum Monte Carlo (AFQMC) for the structure that r²SCAN relaxed, in a supercell of 14 atoms at one k-point, with a basis made from PBEsol's orbitals. VASP carried it to the infinite crystal by the random-phase approximation (RPA) on Hartree–Fock orbitals."], "by_quantity": ["cohesive energy: AFQMC"], "in_general": "Auxiliary-field quantum Monte Carlo (AFQMC), without a constraint, in a supercell of up to 168 electrons, carried to the infinite crystal by Hartree–Fock and the random-phase approximation (RPA). It leaves out vibrations and spin–orbit coupling. Our DFT code does the random walk, with harder atomic datasets than a ground state's, at their own cutoff. VASP gives Hartree–Fock and the RPA. Our own scripts choose the supercells, extrapolate in the basis and the k-mesh, and add the parts.", "caveats": ["The error is judged from tests against measurements, the walk's noise and the supercell's shape."]}, "notes": ["Our DFT code calculated the energy by auxiliary-field quantum Monte Carlo (AFQMC) for the structure that r²SCAN relaxed, in a supercell of 14 atoms at one k-point, with a basis made from PBEsol's orbitals. VASP carried it to the infinite crystal by the random-phase approximation (RPA) on Hartree–Fock orbitals."], "caution": "Some of these results are doubtful; see the notes after them.", "structure": {"cell": {"a": 7.855}, "sites": [["P", "8c", 0.1264, 0.1264, 0.1264], ["O", "8c", 0.2322, 0.2322, 0.2322], ["O", "12e", 0.2244, 0, 0]], "relaxed_in": "r²SCAN", "starting_structure": "a measured one from the Crystallography Open Database"}, "values": {"cohesive_energy_by_AFQMC_in_eV_per_atom": 5.02, "correction_by_AFQMC_to_the_cohesive_energy_in_eV_per_atom": -0.05, "share_of_the_cohesive_energy_that_comes_from_correlation_in_%": 42}, "notes_on_the_results": {"notes": ["Cohesive energy by AFQMC: 5.02 ± 0.08 eV per atom, from free atoms that are calculated in the same way, without zero-point motion.", "r²SCAN itself gives 5.07 eV per atom, so the correction by AFQMC is −0.05 ± 0.08.", "That correction is no more than its error, so it doesn't settle whether the two methods disagree.", "On the same structure, Hartree–Fock gives 2.90 eV per atom, and with the RPA's correlation on its orbitals it gives 4.59. The walk adds 0.43 to that, since at a complete basis the RPA overstates the free atoms' correlation more than the crystal's. So correlation gives 42 ± 1% of the cohesive energy.", "The error is judged from tests against measurements, the walk's noise and the supercell's shape. Much of it cancels between two forms of one formula, whose corrections have differed by about 0.02 eV per atom in our runs. The walk had 260 orbitals, and was carried to a complete basis by walking with more for each electron in the same cell. The last part of that way is by a rule that we fitted on smaller crystals and free atoms. It adds 0.44 eV per atom to the walk's correction of the crystal's energy by the RPA, which the free atoms' calculated part largely cancels."], "on_the_method": {"uncertainty_of_the_calculation": {"cohesive energy": "0.08 eV per atom"}}}, "run_times": {"this_calculation": ["Our DFT code, PBEsol ground state (14 atoms, 3×3×3 k-mesh): 11 s on 4 vCPUs (Intel Xeon).", "Our DFT code, free-projection AFQMC energy with its PBEsol orbitals (14 atoms, 1 k-point, 80 correlated electrons, 260 orbitals, statistical error of 0.6 meV per atom): 18 min on 32 vCPUs (AMD EPYC).", "Our DFT code, free-projection AFQMC energy with its PBEsol orbitals (14 atoms, 1 k-point, 80 correlated electrons, 480 orbitals, statistical error of 1.0 meV per atom): 63 min on 60 vCPUs (AMD EPYC)."]}}